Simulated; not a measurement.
{"formula": "Cu2MgI4", "space_group": "P-42m", "property": "band gap", "method": {"name": "HSE06, without phonons or spin–orbit coupling, but for the values that name the coupling", "program": "dft", "known_error": "In our tests on 80 compounds of Cu or Ag, HSE06 missed the measured gap by 0.35 eV on average, and was usually too narrow."}, "notes": ["The change that spin–orbit coupling makes to the gap is from HSE06 made self-consistent with it.", "The remaining notes are on the crystal's structure and ground state.", "r²SCAN binds monovalent Cu in halides too weakly against divalent Cu and the metal, by 0.3 to 0.5 eV for each Cu atom in our tests against measurement. So it makes the real CuCl, CuBr and CuI unstable, and halides with less Cu too stable."], "structure": {"cell": {"a": 6.065, "c": 6.031}, "sites": [["Cu", "2e", 0.5, 0, 0], ["Mg", "1b", 0.5, 0.5, 0.5], ["I", "4n", 0.2364, 0.2364, 0.2457]], "relaxed_in": "r²SCAN+rVV10", "starting_structure": "a calculated one from the Alexandria database"}, "values": {"band_gap_eV": 3.37, "gap_type": "direct", "valence_top_at": "Γ", "conduction_bottom_at": "Γ", "least_direct_gap_eV": 3.37, "band_gap_with_spin_orbit_eV": 3.14, "least_direct_gap_with_spin_orbit_eV": 3.14}, "ground_state": {"method": "r²SCAN+rVV10", "program": "dft", "energy_above_hull_meV_per_atom": 56, "band_gap_eV": 2.42, "band_gap_with_spin_orbit_eV": 2.29, "magnetic_order": "none"}, "run_times": {"this_property": ["HSE06 single point with band energies (7 atoms, 54 k-points, bands at 3 k-points): 17 s on 16 vCPUs (Intel Xeon).", "HSE06 single point (7 atoms, 3×3×3 k-mesh): 14 s on 16 vCPUs (Intel Xeon).", "HSE06+SOC single point (7 atoms, 3×3×3 k-mesh): 75 s on 16 vCPUs (Intel Xeon).", "Together these used 28 vCPU-minutes."]}}